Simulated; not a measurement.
{"formula": "Sc4GaGeN2", "space_group": "P-6m2", "property": "optical response and colour of a metal", "method": {"name": "r²SCAN", "program": "dft", "known_error": "In our tests on 21 metals, its reflectance near 633 nm missed the measured one by 4 percentage points in the median, but by 19 to 28 in copper, TiN and AuAl₂, and in an earlier test by 38 in VN."}, "notes": ["The spectrum is that of independent particles, without local fields or spin–orbit coupling. The free electrons' damping isn't calculated, but taken as 0.1 eV. The transitions between bands are smeared by 0.1 eV, and their lifetimes, which would smooth peaks and dips, are left out.", "The lowest plasmon is taken as the first energy at which ε₁ rises through zero with an ε₂ under 2, or under 5 if that zero is sharp. The strongest peak of energy loss can lie far higher. Over 8 eV ε₁ often grazes zero, so the plasmon can be many eV wide, and another zero could have counted. Its energy hasn't been tested against measurement."], "structure": {"cell": {"a": 3.23, "c": 13.752}, "sites": [["Sc", "2g", 0, 0, 0.3426], ["Sc", "2h", "1/3", "2/3", 0.1649], ["Ga", "1a", 0, 0, 0], ["Ge", "1d", "1/3", "2/3", 0.5], ["N", "2i", "2/3", "1/3", 0.2544]], "relaxed_in": "r²SCAN", "starting_structure": "a calculated one from the Open Quantum Materials Database"}, "values": {"unscreened_plasma_energy_of_free_electrons_eV": 3.95, "least_unscreened_plasma_energy_over_polarisations_eV": 1.28, "polarisation_of_plasmon_and_onset": "across c", "lowest_plasmon_eV": 13.81, "interband_onset_eV": null, "reflectance_percent": {"450 nm": 47, "550 nm": 51, "633 nm": 53, "650 nm": 53}, "permittivity_at_633_nm": {"ε1": -0.82, "ε2": 12}, "interband_ε2": {"0.5 eV": 27, "0.75 eV": 19, "1 eV": 26, "1.25 eV": 40, "1.5 eV": 18, "2 eV": 11, "3 eV": 9.4, "5 eV": 8.7}, "plasmonic_quality_−ε1/ε2_at_633_nm": 0.07, "colour_CIELAB": {"L*": 77, "a*": 0, "b*": 5, "C*": 5}, "sunlight_absorbed_by_an_opaque_piece_percent": 45, "daylight_through_a_10_nm_film_percent": 32, "width_of_hyperbolic_range_eV": 0.0, "absorption_of_a_small_sphere_in_water_um2_per_um3": {"400 to 700 nm": 21, "700 to 1350 nm": 4.8}, "mean_interband_ε2_from_800_to_2500_nm": 27}, "ground_state": {"method": "r²SCAN", "program": "dft", "energy_above_hull_meV_per_atom": 113, "magnetic_order": "none"}, "notes_on_the_results": {"notes": ["A reflectance is a flat surface's at normal incidence, and the colour is that of its mirror reflection in daylight. They and ε are means over polarisations. The film is free-standing, and the sunlight is AM1.5G. The sphere is far smaller than the wavelength, and a value for a range is a mean over photon energy.", "The crystal is so anisotropic that the film is calculated from the whole tensor of ε, and not from its mean. The film's value is the daylight that passes through flat grains which are much wider than the wavelength, averaged over all their orientations, for unpolarised light that falls face on. A single crystal 10 nm thick would pass 30 to 36%, depending on its orientation. A film whose grains are far smaller than its thickness would pass 32%, by Bruggeman's effective medium. We haven't tested either model of the grains against a measured film, and grains of a size between them can give a value outside both.", "The free electrons' plasma energy is 3.95 eV (4.8 across c and 1.3 along c). The plasmon is given for light polarised across c, where the crystal conducts best. That polarisation's ε₁ first rises through zero at 0.82 eV, but with an ε₂ of 21 that is too damped to count as a plasmon. The lowest zero that is sharp, or has little loss, is the plasmon at 13.81 eV.", "Up to 8 eV, the mean ε₂ of the transitions between bands has local peaks of 29 at 0.6 eV, 43 at 1.2 eV and 8.9 at 5.1 eV. For light polarised across c, the ε₂ of the transitions between bands is already over 1 at 0.3 eV, the lowest energy that is looked at, so no onset is given. A clear window, in which it stays under 1 just above the plasmon, is looked for only where the plasmon lies under 5 eV.", "At 633 nm, by axis, ε is −7.4 + 13i across c and 12 + 8.3i along c. Depending on the polarisation, it reflects 61% across c and 37% along c, a contrast of 24 points.", "Between 0.5 and 5 eV, a small sphere of it in water absorbs with its most prominent peak at 3.28 eV, where its cross-section for each volume is 41 μm² per μm³ and ε is −0.88 + 5.9i for the polarisation that absorbs most. The sphere's plasmon needs ε₁ near −3.5 and a small ε₂.", "From 1.20 eV to 3.38 eV, ε₁ is negative for one polarisation and positive for another, and that is the widest of several such stretches. But to count as hyperbolic it has to be larger in size than ε₂ in both, and no such range is 0.05 eV wide. Within that stretch it comes nearest at 1.48 eV, where ε is −20 + 25i across c and 8.1 + 9.3i along c."]}, "run_times": {"this_property": ["r²SCAN single point with independent-particle optics (8 atoms, 784 k-points, 100 bands, k·p interpolation between the k-points): 57 s on 4 vCPUs (AMD EPYC)."]}}